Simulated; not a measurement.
{"formula": "Sm3ReO7", "space_group": "Amm2", "property": "band gap", "method": {"name": "HSE06, without phonons or spin–orbit coupling", "program": "our DFT code", "known_error": "In our one test on a magnet of a 4d or 5d metal HSE06's gap was about 2 eV wider than the measured one, and in 44 magnetic insulators of 3d metals it missed by 0.7 eV on average."}, "notes": ["Real 4f levels can lie within the gap, and absorb light below it.", "HSE06 with spin–orbit coupling isn't set up here for magnets.", "Spin–orbit coupling, which is left out, may change this gap.", "An atomic sphere holds only a third to three quarters of a 4d or 5d ion's spin.", "Coordinates of k are in the reciprocal axes of the conventional cell.", "The remaining notes are on the crystal's structure and ground state.", "Sm is calculated as trivalent, with its 4f electrons held in the core, so their moment and levels are left out. Its PAW file is pslibrary's, regenerated with an added f projector that was set by agreement with VASP.", "Sm's empty 4f level may really lie below the conduction band, and narrow the gap.", "r²SCAN can choose the wrong magnetic order, or give one to a crystal that really has none."], "caution": "Some of these results are doubtful; see the notes after them.", "structure": {"cell": {"a": 7.507, "b": 10.676, "c": 7.527}, "sites": [["Sm", "4c", 0.2469, 0, 0], ["Sm", "4d", 0, 0.2209, 0.3373], ["Sm", "4e", 0.5, 0.2257, 0.7416], ["Re", "4c", 0.2523, 0, 0.541], ["O", "2a", 0, 0, 0.4603], ["O", "2b", 0.5, 0, 0.6361], ["O", "4d", 0, 0.1341, 0.0625], ["O", "4e", 0.5, 0.1314, 0.0186], ["O", "8f", 0.2126, 0.1245, 0.7367], ["O", "8f", 0.2918, 0.1324, 0.377]], "relaxed_in": "r²SCAN", "starting_structure": "a calculated one from the Materials Project"}, "values": {"band_gap_eV": 1.74, "gap_type": "indirect", "valence_top_at": "zone-boundary point k = (0.5, 0, 0)", "conduction_bottom_at": "zone-boundary point k = (0, 1, 0)", "least_direct_gap_eV": 1.79, "least_direct_gap_at": "zone-boundary point k = (0.5, 0, 0)", "band_gap_with_spin_orbit_eV": null, "sizes_of_the_largest_moments_within_atomic_spheres_μB": {"Re": 0.86}}, "ground_state": {"method": "r²SCAN", "program": "our DFT code", "energy_above_hull_meV_per_atom": 29, "band_gap_eV": 0.53, "magnetic_order_without_4f_moments": "antiferromagnetic"}, "notes_on_the_results": {"notes": ["HSE06 can hold up moments and open a false gap in a compound of a 4d or 5d metal that is really a metal, as many ruthenates and molybdates are.", "The remaining notes are on the crystal's structure and ground state.", "The crystal's relaxation began in space group Cmcm with 22 atoms in the primitive cell, and didn't keep that symmetry.", "The ground state leaves out spin–orbit coupling, which is strong on Re, and can change or remove the moments, and with them the order and any gap."]}, "run_times": {"this_property": ["Our DFT code, HSE06 single point with band energies (22 atoms, 36 k-points, bands at 3 k-points, spin-polarised): 8.6 min on 16 vCPUs (AMD EPYC)."]}}